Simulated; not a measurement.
{"formula": "CrTi3Sn2(PO4)6", "space_group": "R3", "property": "Mössbauer parameters", "of": {"nucleus": "119Sn"}, "method": {"name": "r²SCAN", "program": "dft", "known_error": "In our tests its isomer shifts missed 27 measured ones by 0.12 mm/s on average, and its splittings were typically a quarter off, and too large for tin(II)."}, "notes": ["The parameters are for atoms at rest. Velocities are for the γ ray of 23.87 keV. They are calculated without the U, on the structure and in the magnetic order that r²SCAN+U gave. The splitting has the sign of eQVzz, for the excited level's tabulated quadrupole moment Q of −132 mb (Stone, IAEA, INDC(NDS)-0833, 2021). A site's number counts its element's sites in the structure's order.", "The hyperfine field rests on the calculated magnetic order, leaves out its orbital and dipolar parts, and isn't given as a value. At Sb in Pd₂MnSb it was 15% too large (Phys. Rev. C 13, OSTI 7362589).", "The isomer shift is against CaSnO₃ or SnO₂, from the density at the nucleus by a straight line that is fitted to the measured shifts of 27 sites. How well it ranks similar crystals hasn't been tested.", "Spin–orbit coupling is left out, which can move the gradients at and beside Sn. In our tests it moved some heavy elements' by next to nothing, and Bi's in Bi₂Se₃ by over half.", "The gradients are those of the magnetic state, whose order, uneven filling of the orbitals or slight distortion can give a site a gradient or an asymmetry that the structure's symmetry forbids.", "The remaining notes are on the crystal's structure and ground state.", "In our tests on oxides, the gap in r²SCAN with a U missed measured ones by 0.5 eV on average, and was about as often too wide as too narrow.", "r²SCAN+U can choose the wrong magnetic order, or give one to a crystal that really has none."], "caution": "The crystal's structure or ground state is in some doubt; see the notes after the results.", "structure": {"cell": {"a": 8.419, "c": 22.997}, "sites": [["Cr", "3a", 0, 0, 0.006], ["Ti", "3a", 0, 0, 0.2047], ["Ti", "3a", 0, 0, 0.5061], ["Ti", "3a", 0, 0, 0.7056], ["Sn", "3a", 0, 0, 0.3692], ["Sn", "3a", 0, 0, 0.8726], ["P", "9b", 0.0003, 0.7096, 0.6035], ["P", "9b", 0.0073, 0.2851, 0.101], ["O", "9b", 0.0249, 0.8243, 0.5479], ["O", "9b", 0.0773, 0.2207, 0.05], ["O", "9b", 0.0603, 0.2181, 0.7571], ["O", "9b", -0.0153, 0.8075, 0.2569], ["O", "9b", 0.1654, 0.7222, 0.3227], ["O", "9b", 0.1455, 0.4777, 0.8249], ["O", "9b", 0.1579, 0.4914, 0.1097], ["O", "9b", 0.1921, 0.7262, 0.6117]], "relaxed_in": "r²SCAN+U (U = 1 eV on Cr and 1.4 eV on Ti)", "starting_structure": "a calculated one from the Materials Project"}, "values": {"sites": {"Sn1": {"isomer_shift_mm_per_s": 3.98, "quadrupole_splitting_mm_per_s": 1.75, "Vzz_1e21_V_per_m2": -21.1, "asymmetry": 0, "Vzz_axis": "along c", "contact_hyperfine_field_T": null}, "Sn2": {"isomer_shift_mm_per_s": 3.87, "quadrupole_splitting_mm_per_s": 1.81, "Vzz_1e21_V_per_m2": -21.8, "asymmetry": 0, "Vzz_axis": "along c", "contact_hyperfine_field_T": null}}, "mean_isomer_shift_mm_per_s": 3.93}, "ground_state": {"method": "r²SCAN+U", "program": "dft", "energy_above_hull_meV_per_atom": 7, "magnetic_order": "ferromagnetic", "kind_of_order_is_decided_in_this_method": false}, "notes_on_the_results": {"notes": ["At Sn1 the calculation gives a contact hyperfine field of +0.2 T, counted as positive along the crystal's net spin moment.", "At Sn2 the calculation gives a contact hyperfine field of +0.9 T, counted as positive along the crystal's net spin moment.", "By Löwdin's projections, Sn1's valence shell holds 1.87 s and 1.04 p electrons, of which the p orbital along the axis of Vzz holds 0.49 electrons, and the two across it 0.27 each on average; Sn2's valence shell holds 1.86 s and 1.04 p electrons, of which the p orbital along the axis of Vzz holds 0.51 electrons, and the two across it 0.27 each on average. These counts move charge from anions to cations, so they compare only between sites with like neighbours, and to about 0.03 electron. In our tests such counts followed large changes of a gradient, but not always those of about 10%. In a few test crystals an s electron was worth about +3.6 mm/s of shift, and a p electron −0.4.", "The remaining notes are on the crystal's structure and ground state.", "The crystal's relaxation moved far from the starting structure.", "Started from a learned potential's guess instead, DFT relaxes the crystal into another form, with space group R3 and 13.20 Å³ per atom, which is 5 meV per atom lower.", "Another structure of this formula, one from the Materials Project in space group R3 too but with its atoms arranged differently, lies 5 meV per atom below the crystal.", "The magnetic order is undecided, since the lowest states are too close to rank with confidence.", "The electrons with a U may settle in several states, and this is the lowest that a search found in this cell."]}, "run_times": {"this_property": ["r²SCAN single point, 3 runs (36 atoms, spin-polarised): from 27 s (25 k-points) to 72 s (98 k-points) on 16 vCPUs (AMD EPYC), summing to 2.8 min.", "r²SCAN single point with electric field gradients (36 atoms, 98 k-points, spin-polarised): 83 s on 16 vCPUs (AMD EPYC).", "Together these used 67 vCPU-minutes."]}}